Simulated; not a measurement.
{"formula": "In2O3", "space_group": "Ia-3", "property": "point defect", "of": {"defect": "Bi on In's site", "site": ["In", "24d", 0.2839, 0, 0.25]}, "method": {"name": "r²SCAN supercell at one k-point, searched from several starting structures in PBEsol, corrected for its size, and set against HSE06's band edges, with the energies of the states that are stable or nearly so from a larger supercell of 160 atoms", "program": "VASP 6.6.1, with our DFT code for the band edges and the permittivity, and pydefect 0.10.1 for the correction", "known_error": "This sort of defect wasn't checked systematically, but donors' levels deeper than 0.1 eV were 0.4 eV from measured ones on average, and anion vacancies' 0.6 eV; formation energies were 0.5 eV off for Schottky and Frenkel pairs, nearly all in halides, and a like calculation of neutral oxygen vacancies was 0.8 eV off; those tests had no larger supercell."}, "notes": ["Only the nearest neighbours are listed, so longer bonds may be left out. An element's sites are numbered in the order in which the structure lists them. HSE06 often makes so wide a gap too narrow, by a few tenths of an eV or, in the widest, by over 2 eV, so levels may lie further from one edge or both than is given, and one just inside the true gap may be missed. The edges' error also passes into the formation energies of charged states, and of those with a shallow or localised carrier.", "The remaining notes are on the crystal's structure and ground state.", "The gap of an oxide of Zn, Cd, In or tetravalent Sn in r²SCAN is often half the real one."], "values": {"host_band_gap_eV": 2.6, "stable_charges": [2, 1, 0], "further_charges_may_be_stable": true, "transition_levels": [{"charges": "+2/+1", "above_valence_band_eV": 1.54, "below_conduction_band_eV": 1.05}, {"charges": "+1/0", "above_valence_band_eV": 1.82, "below_conduction_band_eV": 0.78}], "formation_energy_with_fermi_level_at_valence_band_top_eV": {"+2": -2.81, "+1": -1.27, "0": 0.55}, "formation_energy_with_fermi_level_in_mid_gap_eV": -0.21, "growth_for_these_energies": {"favours_the_defect": "most", "chemical_potentials_from_elements_at_0_K_eV": {"Bi": -1.56, "In": -2.98}, "in_equilibrium_with": ["solid Bi₂O₃ from the Materials Project"]}, "unpaired_electrons": {"+2": 0, "+1": 1, "0": 0}, "capture_of_a_carrier": {"charge_before": 1, "captures": "hole", "zero_phonon_line_eV": 1.54, "relaxation_energy_eV": 0.77, "mean_phonon_energy_meV": 59, "huang_rhys_factor": 13.2, "classical_barrier_to_nonradiative_capture_eV": 0.19, "emission_peak_if_radiative_eV": 0.77, "emission_width_at_300_K_eV": 0.56}}, "structure": {"cell": {"a": 10.158}, "sites": [["In", "8a", 0, 0, 0], ["In", "24d", 0.2839, 0, 0.25], ["O", "48e", 0.0954, 0.1402, 0.6321]], "relaxed_in": "r²SCAN", "starting_structure": "a measured one from the Crystallography Open Database"}, "ground_state": {"method": "r²SCAN", "program": "our DFT code", "energy_above_hull_meV_per_atom": 0, "magnetic_order": "none"}, "notes_on_the_results": {"notes": ["Charges from +2 to 0 were calculated, in a supercell of 80 atoms whose images lie 10.2 Å apart. There, at one mean-value k-point, away from Γ, VASP relaxed 22 defect structures with PBEsol, and then, with r²SCAN, the best at each charge that the defect held. A relaxation stops, often at its first step in the second functional, once it is predicted to gain under 4 meV more in the first or 8 meV in the second, and that gain is counted. One that runs out of steps may have up to 50 meV left. The size correction (after Kumagai and Oba) uses a static permittivity of 10.5. Each of two sites of In had its own search through the charges. The numbers here are for the site In2, on which the defect costs least in r²SCAN, to within 0.05 eV, at a charge of 0.", "Aligned by the mean electrostatic potential, HSE06's valence-band top lies 0.72 eV below r²SCAN's, and its conduction-band bottom 0.21 eV above r²SCAN's, whose gap is 1.66 eV with the supercell's settings. Unless it is said below, a deep level stays put while those edges move, so its depth changes by that edge's shift.", "With r²SCAN, VASP also relaxed the states that are stable or nearly so in a larger supercell, of 160 atoms whose images lie 14.4 Å apart, and corrected them likewise. That changed their energies by +0.02 eV at +2, +0.01 eV at +1 and 0.00 eV at 0. The results include those changes, while the structures, the relaxation that follows a capture and any other state's energy are the first cell's. Counting from the valence-band top, the first cell alone gave (+2/+1) at 1.55 eV; (+1/0) at 1.83 eV.", "At a charge of +2, it has 6 O at 2.10 to 2.17 Å, where In had 6 O at 2.14 to 2.23 Å. At a charge of +1, with one unpaired electron and 86% of the atoms' spin on six O and one Bi, it has 6 O at 2.19 to 2.27 Å, where In had 6 O at 2.14 to 2.23 Å. At a charge of 0, it has 6 O at 2.26 to 2.37 Å, where In had 6 O at 2.14 to 2.23 Å.", "At a charge of +1 the defect can capture a hole from the valence-band top, which frees 1.54 eV. The atoms then move, by 1.3 amu^½ Å in mass-weighted distance, and give 0.77 eV to phonons, so the emission peaks at 0.77 eV. Of that relaxation, 0.26 eV is the correction for the cell's size, mostly for the ions' polarisation beyond it. The motion and its forces are only those within the cell. By the forces that set off that motion, the phonons' mean energy is 59 meV, and so the Huang–Rhys factor is 13. That makes the band 0.50 eV wide at half its height in the cold, and 0.56 eV at 300 K. The two states' parabolas cross 0.19 eV up, which is the classical barrier to capture without light. Any error in HSE06's gap passes into these energies. Stiff modes rule the phonons' mean energy, so the Huang–Rhys factor is a lower bound. The hole is taken from its band's edge, though by this method it first traps itself in this crystal, by 0.34 eV, which would lower the zero-phonon line by as much. In our tests in GaN, this method's emission peaks were 0.15 to 0.9 eV too low.", "Spin–orbit coupling is left out, and could move a level in the 6p shell of Bi by half an eV or more, though hardly one in its 6s shell. No run was made at a negative charge, since the search stops where PBEsol shows no level of the defect's own for more electrons, so such a state isn't ruled out.", "The levels on the other site are only for information, and are from r²SCAN's energies in the first supercell, counted from HSE06's valence-band top. On In1 it costs 0.04 eV more in mid-gap, and has (+2/+1) at 1.56 eV; (+1/0) at 1.75 eV.", "O₂ is taken as no richer than at 1000 K and 1 bar, and all else is at 0 K. With the Fermi level less than 1.41 eV above the valence-band top its energy is below zero, so it would form until it had pushed the Fermi level back.", "The functionals r²SCAN and HSE06 agree that this defect can turn positive (a donor level), and that it is stable at a charge of +2, +1 and 0. A level counts here however deep it is, and needn't dope the crystal. Further charges may be stable in each. Of the levels that can be compared, (+1/0) differs most: r²SCAN and HSE06 put it 70% and 65% of the way up their gaps, and differ by 5% of the gap. These results aren't independent: the hybrid starts from r²SCAN's structures and spins and tries no other charge, and r²SCAN takes HSE06's band edges. The defect wasn't calculated in DD-RSH-CAM.", "Across a series of dopants on In's site in this crystal, r²SCAN and HSE06 mostly agree on the trend of the levels that both give as values. Among 13 dopants, 40 pairs of those levels have the same charges and lie at least 5% of the gap apart in some functional, and both put 38 of these pairs in the same order. That leaves out any level that one of them doesn't settle, on which they may agree less. On whether a dopant can turn positive, negative, both or neither anywhere in the gap, they agree for 12 of the 14 whose stable charges both give. DD-RSH-CAM has too few of those levels to be compared."]}, "run_times": {"this_property": ["Our DFT code, r²SCAN single point (40 atoms, 3×3×3 k-mesh): 7 s on 4 vCPUs (AMD EPYC).", "Our DFT code, HSE06 single point with band energies (40 atoms, 3×3×3 k-mesh, bands at 4 k-points): 1.7 min on 32 vCPUs (AMD EPYC).", "Our DFT code, r²SCAN single point with band energies (40 atoms, 32 k-points, bands at 4 k-points): 18 s on 4 vCPUs (AMD EPYC).", "Our DFT code, r²SCAN DFPT Γ-point phonons, permittivity and Born charges with their ground state (40 atoms, 3×3×3 k-mesh, further k-points of its own for the field's response): 2.6 min on 16 vCPUs (AMD EPYC).", "pydefect, finite-size charge corrections, 18 runs: 2 s each on 4 vCPUs, summing to 36 s.", "Its runs, timed or not, include those on the perfect crystal, and any on an element, but not those behind its hull of competing phases."]}}